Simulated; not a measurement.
{"formula": "Ge(SeO3)2", "space_group": "Pa-3", "property": "point defect", "of": {"defect": "interstitial O"}, "method": {"name": "r²SCAN supercell at one k-point, searched from several starting structures in PBEsol, relaxed in VASP, given its energies by single points in our DFT code, corrected for its size, and set against HSE06's band edges", "program": "VASP 6.6.1 for the supercells' structures, with our DFT code for their energies, our DFT code for the band edges and the permittivity, our DFT code for the search for higher spins, and pydefect 0.10.1 for the correction", "known_error": "This sort of defect wasn't checked systematically, but donors' levels deeper than 0.1 eV were 0.4 eV from measured ones on average, and anion vacancies' 0.6 eV; formation energies were 0.5 eV off for Schottky and Frenkel pairs, nearly all in halides, and a like calculation of neutral oxygen vacancies was 0.8 eV off. All those tests but the oxygen vacancies' had VASP's energies for the supercells, and not our DFT code's. For those energies the cells weren't relaxed again in our DFT code, which would usually change the energies only slightly. A capture's relaxation and emission peak are more sensitive to that."}, "notes": ["O₂ is taken as no richer than at 1000 K and 1 bar, and all else is at 0 K.", "The remaining notes are on the crystal's structure and ground state.", "The gap in r²SCAN is typically 20 to 30% too narrow, by our tests."], "caution": "The crystal's structure or ground state is in some doubt; see the notes after the results.", "structure": {"cell": {"a": 7.799}, "sites": [["Ge", "4a", 0, 0, 0], ["Se", "8c", 0.3297, 0.3297, 0.3297], ["O", "24d", 0.0279, 0.7384, 0.4699]], "relaxed_in": "r²SCAN", "starting_structure": "a calculated one from the Materials Project"}, "values": {"host_band_gap_eV": 5.09, "stable_charges": [2, 1, 0, -2], "transition_levels": [{"charges": "+2/+1", "above_valence_band_eV": 0.61, "below_conduction_band_eV": 4.48}, {"charges": "+1/0", "above_valence_band_eV": 1.54, "below_conduction_band_eV": 3.55}, {"charges": "0/-2", "above_valence_band_eV": 3.62, "below_conduction_band_eV": 1.47}], "formation_energy_with_fermi_level_at_valence_band_top_eV": {"+2": 0.97, "+1": 1.59, "0": 3.13, "-1": 6.89, "-2": 10.38}, "formation_energy_with_fermi_level_in_mid_gap_eV": 3.13, "growth_for_these_energies": {"favours_the_defect": "most", "chemical_potentials_from_elements_at_0_K_eV": {"O": -1.1}, "in_equilibrium_with": ["O₂ gas at 1000 K and 1 bar"]}, "opposite_growth": {"chemical_potentials_from_elements_at_0_K_eV": {"O": -1.15}, "in_equilibrium_with": ["elemental Se", "solid GeO₂ from the Materials Project"], "adds_to_formation_energy_eV": 0.05}, "unpaired_electrons": {"+2": 2, "+1": 1, "0": 0, "-2": 0}, "capture_of_a_carrier": {"charge_before": -2, "captures": "hole", "zero_phonon_line_eV": 3.48, "relaxation_energy_eV": 1.24, "mean_phonon_energy_meV": 40, "huang_rhys_factor": 31.4, "classical_barrier_to_nonradiative_capture_eV": 1.01, "emission_peak_if_radiative_eV": 2.24, "emission_width_at_300_K_eV": 0.65}}, "ground_state": {"method": "r²SCAN", "program": "our DFT code", "energy_above_hull_meV_per_atom": 5, "magnetic_order": "none"}, "notes_on_the_results": {"notes": ["Charges from +2 to −2 were calculated, in a supercell of 72 atoms whose images lie 11.0 Å apart. There, at one mean-value k-point, away from Γ, VASP relaxed 16 defect structures with PBEsol, and then, with r²SCAN, the best at each charge that the defect held. A relaxation stops, often at its first step in the second functional, once it is predicted to gain under 4 meV more in the first or 8 meV in the second, and that gain is counted. One that runs out of steps may have up to 50 meV left. The size correction (after Kumagai and Oba) uses a static permittivity of 7.7.", "Aligned by the mean electrostatic potential, HSE06's valence-band top lies 0.74 eV below r²SCAN's, and its conduction-band bottom 0.44 eV above r²SCAN's, whose gap is 3.91 eV with the supercell's settings. Unless it is said below, a deep level stays put while those edges move, so its depth changes by that edge's shift.", "The formation energies and levels are from single points in our DFT code with r²SCAN, at the same k-point, on the structures that VASP relaxed: the perfect cell's and the defect's at charges of +2, +1, 0, −1 and −2. The elements' energies are our DFT code's too, as the chemical potentials are. The structures, the spins, the orbitals that decide which states count and the relaxation that follows a capture are VASP's. So are r²SCAN's own gap and band edges above, and the energy by which the perfect crystal traps a carrier, which therefore compares only roughly with the energies here.", "The level (0/−2) takes more than one electron at once (negative U), and there the charge −1 lies 0.14 eV higher.", "At a charge of −2, it has 1 Se at 1.67 Å, and 3 O atoms have moved 0.7 to 0.9 Å away from it. At a charge of 0, it has 1 O at 1.43 Å, and 2 O atoms have moved 0.6 to 0.7 Å away from it. At a charge of +1, with one unpaired electron and 88% of the atoms' spin on two O, it has 1 O at 1.29 Å. At a charge of +2, with two unpaired electrons and 87% of the atoms' spin on two O, it has 1 O at 1.23 Å, and one Se atom has moved 0.8 Å away from it.", "From its element at 0 K, whatever else that would form, it costs 1.10 eV less.", "Where a closed shell's last filled and first empty orbitals lay close in energy and were at least partly localised, our DFT code relaxed it in r²SCAN both without spin and as a triplet. For the charge of +2, where they lay 0.59 eV apart, the triplet was then relaxed in VASP too, and there it lies 0.19 eV lower than the closed shell, and so takes its place. No state with opposed spins and no net moment was sought.", "At a charge of −2 the defect can capture a hole from the valence-band top, which frees 3.48 eV. The atoms then move, by 3.6 amu^½ Å in mass-weighted distance, and give 1.24 eV to phonons, so the emission peaks at 2.24 eV. Of that relaxation, 0.27 eV is the correction for the cell's size, mostly for the ions' polarisation beyond it. The motion and its forces are only those within the cell. By the forces that set off that motion, the phonons' mean energy is 40 meV, and so the Huang–Rhys factor is 31. That makes the band 0.52 eV wide at half its height in the cold, and 0.65 eV at 300 K. The two states' parabolas cross 1.0 eV up, which is the classical barrier to capture without light. Any error in HSE06's gap passes into these energies. This capture is at the level (−1/−2), 3.48 eV above the valence-band top and 1.61 eV below the conduction-band bottom. That isn't among the levels above, since the state at a charge of −1 misses being stable by 0.14 eV where it comes nearest. In that state, with one unpaired electron and 89% of the atoms' spin on two O, it has 1 Se at 1.69 Å and 1 O at 2.05 Å, and 2 O atoms have moved 0.8 Å away from it. Stiff modes rule the phonons' mean energy, so the Huang–Rhys factor is a lower bound. The hole is taken from its band's edge, though by this method it first traps itself in this crystal, by 0.43 eV, which would lower the zero-phonon line by as much. In our tests in GaN, this method's emission peaks were 0.15 to 0.9 eV too low.", "The level (+2/+1) lies inside r²SCAN's own valence band, and would leave the gap if it moved with that edge to HSE06's. By this method, the last hole at a charge of +2 is bound hardly more deeply, if at all, than one that traps itself in the perfect crystal, which gains 0.43 eV with its self-interaction avoided. So it may belong or pass to the host, and that charge may not be stable. Each charge's spin was chosen at a k-point that splits degenerate levels, and in PBEsol unless another came close there or a triplet was run as above, so a higher one may be the true one. Only its likeliest places were calculated, so a lower one may have been missed. Only the nearest neighbours are listed, so longer bonds may be left out. HSE06 often makes so wide a gap too narrow, by a few tenths of an eV or, in the widest, by over 2 eV, so levels may lie further from one edge or both than is given, and one just inside the true gap may be missed. The edges' error also passes into the formation energies of charged states, and of those with a shallow or localised carrier.", "The remaining notes are on the crystal's structure and ground state.", "The crystal lies 5 meV per atom above another structure of this formula, one from the Materials Project in space group P2_1/c."]}, "run_times": {"this_property": ["Our DFT code, r²SCAN single point (36 atoms, 3×3×3 k-mesh): 11 s on 4 vCPUs (AMD EPYC).", "Our DFT code, HSE06 single point with band energies (36 atoms, 3×3×3 k-mesh, bands at 1 k-point): 56 s on 16 vCPUs (AMD EPYC).", "Our DFT code, r²SCAN single point with band energies (36 atoms, 54 k-points, bands at 4 k-points): 21 s on 4 vCPUs (AMD EPYC).", "Our DFT code, r²SCAN DFPT Γ-point phonons, permittivity and Born charges with their ground state (36 atoms, 3×3×3 k-mesh, further k-points of its own for the field's response): 76 s on 16 vCPUs (AMD EPYC).", "pydefect, finite-size charge corrections, 19 runs: 2 to 3 s each on 4 vCPUs, summing to 41 s.", "Our DFT code, r²SCAN relaxation of a supercell's atoms, to compare its spins, 2 runs (73 atoms, 1 k-point): 1.9 min (5 steps) and 6.3 min (spin-polarised, 9 steps) on 4 vCPUs (Intel Xeon).", "Our DFT code, r²SCAN single point, 6 runs (1 k-point): from 21 s (72 atoms) to 1.9 min (73 atoms, spin-polarised, charged cell) on 4 vCPUs (Intel Xeon), summing to 6.0 min.", "Its runs, timed or not, include those on the perfect crystal, and any on an element, but not those behind its hull of competing phases."]}}